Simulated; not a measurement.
{"material": "amorphous SiO₂/largely crystalline HfO₂ with an oxide layer of 50% Be and 50% Zr", "family": "dipole layers between amorphous silica and largely crystalline hafnia", "design": {"dopant": "Zr", "codopant": "Be", "share": 50}, "added_cations_1e14_per_cm2": {"Be": 3.63, "Zr": 3.63}, "method": "Learned potentials made this structure. NEP89 quenched the two films, and PET-MAD relaxed them, and then, with every mass set to 25 u, melted the middle of the stack at 5000 K, held it at 3200 K for 4.5 ps, cooled it to 1400 K in 9 ps and then to 100 K, and relaxed it. r²SCAN at 500 eV (PAW, Γ point, dipole correction) then relaxed it for up to 12 steps, towards 0.12 eV/Å. Atoms tagged 0 stayed where the potentials put them, and those tagged 2 moved as one body. The undoped stacks' and crystalline oxides' values were calculated beforehand in the DFT code, with the same PAW files. A threshold shift is the vacuum step of a blank, which is the same stack with a layer of HfO₂, less this stack's.", "check_against_measurements": "This method missed its check: for six elements, differences between mean shifts were 0.32 V off, where 0.25 was allowed and predicting no change gives 0.44. That supports a large change's direction, and not its size. The other quantities are unchecked. No measured shift was compared for Be. No measured shift was compared for Zr.", "limits": "There is no silicon channel, gate metal or fixed charge, and the layer was put at the interface by hand. The potentials have no explicit long-range electrostatics. PET-MAD's energies favour large dipoles more than r²SCAN's do, so it probably exaggerates differences between layers. The slab's free faces can set its gap. The melt's height is fixed by an assumed volume for each oxide, which the added thickness mostly repeats.", "note": "This is one small glass. Its step scatters from glass to glass by 0.6 to 1.2 V, depending on the layer, so only the mean of many is a prediction. A state's shares are as the DFT code divides it among the atoms, and another division would give other shares.", "zero_of_the_shifts": "The blank only adds HfO₂ to HfO₂, which should shift nothing, yet its vacuum step lies 0.26 ± 0.05 V from that of the stack with no layer, for an unknown cause. So the zero of these shifts is unsure by about that much, and those from the blank were mostly more negative than the measured ones.", "threshold_shift_of_all_cells_V": {"mean": 0.034, "standard_error": 0.067, "cells": 128, "mean_from_the_stack_with_no_layer": 0.299}, "r2SCAN": {"vacuum_step_hafnia_less_silica_eV": -1.44, "slab_gap_eV": 4.218, "highest_filled_state_shares": {"O": 0.94, "Si": 0.01, "Hf": 0.0, "Be": 0.02, "Zr": 0.02}, "lowest_empty_state_shares": {"O": 0.35, "Si": 0.01, "Hf": 0.35, "Be": 0.01, "Zr": 0.28}, "threshold_shift_V": 0.071, "largest_force_left_eV_per_angstrom": 0.094, "dopants": {"Be": {"effective_coordination_number": 2.78, "oxygen_bond_angstrom": 1.527, "share_of_its_oxygens_on_Si": 0.3, "share_of_its_oxygens_on_Hf": 0.6}, "Zr": {"effective_coordination_number": 4.7, "oxygen_bond_angstrom": 2.037, "share_of_its_oxygens_on_Si": 0.35, "share_of_its_oxygens_on_Hf": 0.65}}, "Si_O_Si_bridges": 41, "oxygens_on_one_Si": 14, "O_O_bonds": 0}, "structure_from_the_learned_potentials": {"cell_angstrom": [10.5, 10.5, 29.0], "elements": "O O Si O O O O Si Si O O Si O O O Si O O Si Si Si O O Si O O O Si O O Si Si O O O O O Si Si O O O Si Si O O Si O O Si O O O O O O O O O Si O Si Si O O O O Si Si O O Si Hf O O O Hf Hf O O O Hf O Hf O Hf Hf O O Hf Hf O O O O Hf O O O O Hf Hf O Hf Hf O O O O O O O O O Hf Hf Hf Hf O O O O O Hf O O Hf O O O O Hf O O O Hf Hf O O O Hf O O O O Be O O O O Zr O O O O Be Zr O Be O Be Zr O Zr", "tags": "10001011101011000110110111110011001110110101000100010101111001010000100011221212111121222222212221121212211211221112122212211111111212221122122111111111111111111111", "positions_angstrom": [[8.353, 2.608, 10.527], [0.514, 7.755, 8.212], [7.578, 5.099, 6.25], [5.448, 2.96, 7.604], [9.011, 0.26, 11.367], [6.96, 9.418, 6.033], [9.732, 8.315, 11.347], [9.621, 4.836, 13.575], [3.512, 0.02, 9.533], [1.35, 4.02, 5.666], [2.907, 0.259, 11.076], [0.034, 3.964, 6.65], [0.507, 1.842, 10.694], [2.155, 1.037, 14.522], [3.249, 5.728, 5.896], [6.077, 6.374, 8.504], [7.47, 6.648, 5.676], [10.007, 6.096, 10.083], [9.515, 1.432, 10.346], [3.808, 7.034, 6.66], [7.608, 3.156, 11.875], [8.811, 3.738, 12.778], [5.039, 7.69, 5.832], [8.441, 9.262, 11.28], [1.291, 6.609, 11.97], [7.498, 9.042, 9.987], [5.99, 0.438, 11.032], [5.193, 4.944, 10.847], [6.71, 7.757, 7.937], [0.316, 5.029, 7.842], [6.26, 10.06, 9.715], [2.951, 9.524, 12.218], [4.504, 6.445, 8.034], [2.979, 3.756, 7.737], [0.649, 4.546, 13.823], [3.816, 1.72, 16.77], [9.376, 6.222, 12.762], [4.164, 3.02, 8.561], [10.238, 6.803, 11.537], [7.386, 9.024, 12.503], [4.05, 3.232, 5.413], [2.077, 6.257, 9.574], [5.555, 2.891, 5.998], [1.177, 10.237, 14.392], [9.461, 0.794, 8.844], [3.743, 1.508, 8.97], [9.966, 0.881, 7.315], [4.759, 9.49, 9.435], [0.534, 10.145, 7.002], [2.902, 4.169, 6.146], [2.411, 9.718, 8.742], [6.028, 6.12, 10.078], [6.595, 4.036, 5.486], [7.033, 2.025, 12.836], [0.008, 2.388, 7.038], [5.098, 1.42, 14.599], [4.751, 9.285, 16.502], [3.888, 5.678, 11.528], [3.166, 8.176, 11.352], [0.559, 6.25, 8.853], [9.084, 4.483, 6.085], [5.811, 8.676, 17.535], [1.488, 8.949, 7.656], [4.551, 3.826, 9.886], [8.576, 0.774, 6.505], [6.12, 1.372, 5.823], [6.996, 5.216, 7.786], [7.029, 0.372, 6.759], [2.645, 6.643, 11.067], [2.605, 8.134, 6.77], [6.599, 0.377, 8.384], [6.583, 7.89, 6.313], [3.812, 0.185, 15.45], [5.696, 0.936, 18.997], [6.473, 5.476, 23.578], [1.554, 0.228, 21.772], [6.723, 5.272, 18.079], [2.665, 8.974, 22.054], [8.467, 1.072, 17.407], [9.331, 3.726, 21.574], [7.147, 10.105, 14.674], [5.215, 3.101, 15.927], [7.251, 9.373, 17.387], [1.595, 5.753, 18.247], [4.031, 1.978, 23.543], [3.908, 0.158, 19.431], [0.079, 0.224, 23.16], [4.084, 0.228, 21.578], [9.28, 1.977, 23.534], [2.668, 1.977, 22.063], [7.915, 5.475, 22.051], [9.278, 5.48, 23.53], [6.475, 8.97, 23.579], [1.97, 9.304, 15.51], [1.222, 1.976, 23.587], [5.33, 0.222, 23.164], [4.082, 3.724, 21.579], [8.179, 8.929, 19.882], [2.655, 4.042, 17.958], [6.801, 3.723, 21.772], [4.249, 7.242, 19.47], [5.328, 7.222, 23.157], [6.374, 4.968, 16.062], [5.329, 3.724, 23.164], [7.917, 1.974, 22.056], [8.026, 5.472, 19.906], [2.848, 5.577, 19.939], [1.552, 3.726, 21.773], [5.342, 5.488, 19.628], [5.3, 9.008, 19.086], [9.329, 7.224, 21.567], [6.801, 0.224, 21.769], [10.46, 5.286, 19.216], [8.396, 6.643, 17.658], [9.357, 3.574, 19.47], [0.076, 3.725, 23.162], [8.702, 10.102, 15.982], [2.665, 5.477, 22.057], [1.221, 5.478, 23.581], [9.333, 0.229, 21.572], [0.6, 7.692, 18.983], [4.079, 7.223, 21.573], [6.474, 1.972, 23.583], [4.072, 3.867, 19.435], [0.328, 2.455, 18.926], [8.875, 5.095, 15.04], [7.513, 0.271, 19.101], [0.886, 6.557, 16.515], [2.264, 0.03, 17.998], [2.971, 7.286, 17.891], [5.427, 3.583, 17.981], [0.076, 7.225, 23.154], [2.982, 8.917, 20.0], [1.548, 7.226, 21.762], [4.032, 8.973, 23.529], [7.915, 8.974, 22.049], [9.249, 7.179, 19.483], [8.095, 1.989, 19.968], [6.799, 7.224, 21.762], [1.223, 8.972, 23.579], [1.518, 8.721, 17.476], [9.28, 8.976, 23.524], [4.03, 5.478, 23.534], [2.428, 2.636, 12.402], [5.717, 7.076, 17.723], [1.818, 1.763, 11.389], [8.627, 8.158, 14.876], [6.367, 4.223, 11.71], [1.488, 9.579, 12.932], [7.318, 2.746, 15.63], [2.089, 3.21, 14.219], [1.028, 2.772, 16.031], [10.16, 0.095, 14.697], [8.261, 3.79, 17.783], [4.132, 9.839, 13.304], [8.061, 2.5, 16.943], [6.091, 0.383, 13.044], [10.048, 8.886, 16.913], [7.601, 4.271, 15.5], [3.124, 2.025, 19.813], [7.67, 8.836, 13.957], [9.49, 6.865, 16.062], [3.786, 3.951, 14.914], [1.794, 2.154, 17.639]]}, "structure_after_r2SCAN": {"cell_angstrom": [10.5, 10.5, 29.0], "elements": "O O Si O O O O Si Si O O Si O O O Si O O Si Si Si O O Si O O O Si O O Si Si O O O O O Si Si O O O Si Si O O Si O O Si O O O O O O O O O Si O Si Si O O O O Si Si O O Si Hf O O O Hf Hf O O O Hf O Hf O Hf Hf O O Hf Hf O O O O Hf O O O O Hf Hf O Hf Hf O O O O O O O O O Hf Hf Hf Hf O O O O O Hf O O Hf O O O O Hf O O O Hf Hf O O O Hf O O O O Be O O O O Zr O O O O Be Zr O Be O Be Zr O Zr", "tags": "10001011101011000110110111110011001110110101000100010101111001010000100011221212111121222222212221121212211211221112122212211111111212221122122111111111111111111111", "positions_angstrom": [[8.339, 2.531, 10.569], [0.514, 7.755, 8.212], [7.578, 5.099, 6.25], [5.448, 2.96, 7.604], [9.072, 0.199, 11.379], [6.96, 9.418, 6.033], [9.733, 8.231, 11.409], [9.616, 4.722, 13.662], [3.504, 0.022, 9.549], [1.35, 4.02, 5.666], [2.887, 0.222, 11.102], [0.034, 3.964, 6.65], [0.528, 1.817, 10.693], [2.183, 0.841, 14.731], [3.249, 5.728, 5.896], [6.077, 6.374, 8.504], [7.47, 6.648, 5.676], [10.03, 6.059, 10.104], [9.532, 1.394, 10.363], [3.808, 7.034, 6.66], [7.602, 3.098, 11.915], [8.836, 3.652, 12.796], [5.039, 7.69, 5.832], [8.466, 9.213, 11.314], [1.318, 6.526, 11.996], [7.507, 9.036, 10.022], [6.035, 0.417, 11.091], [5.221, 4.926, 10.847], [6.71, 7.757, 7.937], [0.316, 5.029, 7.842], [6.281, 10.073, 9.742], [2.969, 9.479, 12.246], [4.504, 6.445, 8.034], [2.979, 3.756, 7.737], [0.626, 4.397, 14.004], [3.856, 1.433, 16.956], [9.442, 6.116, 12.835], [4.164, 3.02, 8.561], [10.258, 6.72, 11.583], [7.45, 8.988, 12.571], [4.05, 3.232, 5.413], [2.078, 6.259, 9.572], [5.555, 2.891, 5.998], [1.211, 10.044, 14.53], [9.461, 0.794, 8.844], [3.743, 1.508, 8.97], [9.966, 0.881, 7.315], [4.769, 9.514, 9.472], [0.534, 10.145, 7.002], [2.902, 4.169, 6.146], [2.411, 9.718, 8.742], [6.041, 6.11, 10.077], [6.595, 4.036, 5.486], [6.982, 2.017, 12.916], [0.008, 2.388, 7.038], [5.148, 1.228, 14.76], [4.786, 9.0, 16.554], [3.91, 5.655, 11.52], [3.161, 8.144, 11.355], [0.559, 6.25, 8.853], [9.084, 4.483, 6.085], [5.802, 8.412, 17.645], [1.488, 8.949, 7.656], [4.566, 3.815, 9.885], [8.576, 0.774, 6.505], [6.12, 1.372, 5.823], [6.996, 5.216, 7.786], [7.029, 0.372, 6.759], [2.656, 6.608, 11.07], [2.605, 8.134, 6.77], [6.599, 0.377, 8.384], [6.583, 7.89, 6.313], [3.865, -0.03, 15.57], [5.714, 0.678, 19.278], [6.484, 5.205, 23.792], [1.565, -0.043, 21.986], [6.721, 5.019, 18.274], [2.676, 8.704, 22.267], [8.463, 0.834, 17.582], [9.342, 3.455, 21.787], [7.197, 10.011, 14.752], [5.23, 2.874, 16.107], [7.243, 9.129, 17.538], [1.566, 5.506, 18.447], [4.042, 1.707, 23.756], [3.9, -0.102, 19.64], [0.09, -0.047, 23.373], [4.095, -0.043, 21.792], [9.29, 1.706, 23.747], [2.679, 1.706, 22.276], [7.926, 5.204, 22.264], [9.289, 5.209, 23.743], [6.485, 8.7, 23.792], [1.986, 9.068, 15.622], [1.233, 1.705, 23.8], [5.34, -0.049, 23.376], [4.092, 3.454, 21.792], [8.157, 8.658, 20.078], [2.638, 3.786, 18.169], [6.811, 3.452, 21.985], [4.238, 6.99, 19.656], [5.339, 6.951, 23.37], [6.385, 4.722, 16.246], [5.34, 3.452, 23.377], [7.928, 1.703, 22.269], [8.014, 5.204, 20.107], [2.839, 5.331, 20.136], [1.562, 3.454, 21.986], [5.334, 5.236, 19.818], [5.221, 8.771, 19.159], [9.34, 6.953, 21.78], [6.812, -0.047, 21.982], [10.466, 5.044, 19.485], [8.407, 6.395, 17.847], [9.359, 3.315, 19.677], [0.087, 3.454, 23.375], [8.688, 9.904, 16.113], [2.676, 5.206, 22.27], [1.232, 5.207, 23.794], [9.344, -0.042, 21.785], [0.564, 7.471, 19.128], [4.09, 6.952, 21.786], [6.485, 1.701, 23.796], [4.065, 3.617, 19.633], [0.328, 2.205, 19.097], [8.816, 4.95, 15.107], [7.527, 0.01, 19.285], [0.83, 6.289, 16.71], [2.252, -0.251, 18.187], [2.948, 7.029, 18.085], [5.414, 3.333, 18.169], [0.087, 6.954, 23.367], [3.003, 8.651, 20.226], [1.559, 6.955, 21.975], [4.042, 8.702, 23.742], [7.926, 8.703, 22.262], [9.247, 6.909, 19.69], [8.124, 1.715, 20.176], [6.81, 6.954, 21.974], [1.234, 8.701, 23.792], [1.514, 8.456, 17.593], [9.291, 8.705, 23.737], [4.04, 5.207, 23.747], [2.333, 2.437, 12.612], [5.72, 6.816, 17.898], [1.786, 1.669, 11.478], [8.518, 7.959, 15.024], [6.394, 4.197, 11.704], [1.535, 9.497, 13.022], [7.376, 2.529, 15.797], [2.04, 3.024, 14.431], [1.02, 2.542, 16.238], [10.181, -0.134, 14.834], [8.268, 3.542, 17.991], [4.174, 9.772, 13.31], [8.102, 2.275, 17.113], [6.139, 0.307, 13.117], [10.051, 8.656, 17.007], [7.613, 4.059, 15.633], [3.115, 1.77, 20.002], [7.697, 8.73, 14.036], [9.445, 6.685, 16.22], [3.763, 3.706, 15.136], [1.808, 1.89, 17.832]]}, "run_times": ["melt and quench of 2 cells with the learned potential PET-MAD, 64 runs (164 atoms): 2,131 to 5,766 s each on 4 vCPUs (AMD EPYC, Intel Xeon).", "r²SCAN relaxation, 128 runs (164 atoms): 101 to 643 s each on 16 vCPUs (AMD EPYC, Intel Xeon).", "HSE06 single point, 4 runs (164 atoms): 531 to 794 s each on 16 vCPUs (AMD EPYC, Intel Xeon)."]}